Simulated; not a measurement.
{"material": "amorphous C₈₃Si₁₇ at 2.499 g/cm³", "family": "covalent amorphous films", "design": {"base": "C", "second": "Si", "second_percent": 17, "third": null, "third_percent": 0, "fourth": null, "fourth_percent": 0, "packing": 83}, "nominal_atomic_percent": {"C": 83.0, "Si": 17.0}, "method": "One cell of this glass, which learned potentials quenched from the melt and DFT then relaxed. One cell's values scatter about the glass's. Springs hindered gas molecules from forming while it was hot, and where there is Si they also hinder any O from bonding to C or H. The density is an input. So fast a quench leaves far more dangling bonds than a real film has, and the composition may really crystallise or unmix. VASP then calculated the cells in r²SCAN+rVV10 at one k-point, without spin. A cell counts as relaxed if no force is over 0.15 eV/Å. A learned potential proposes how the ions follow a strain or a field, and directions in which it slides are pinned. That can leave one cell's modulus a fifth too high. The moduli are Voigt's averages, an upper bound. Neighbours are counted within 0.4 Å of the sum of their covalent radii but not across four-membered rings, and their means are over the atoms other than hydrogen. The mean bond length averages each kind of bond's median, and leaves out bonds to hydrogen. The formation energy is from the elements' crystals and molecules, whose runs had their own cutoff and k-meshes, with no correction. The electrons' responses are plain r²SCAN's. The spectrum is of independent electrons on a finer mesh, with the empty bands raised by HSE06's shift. The index is at 633 nm, from ε∞ in a finite field, with that spectrum's dispersion. A defect's absorption can pull a cell's index below √ε∞.", "check_against_measurements": {"summary": "Against measurements on deposited films, at their measured densities, this method's mean error, and its root-mean-square error in a change, were: Young's modulus 15% high and 31% (9 cases, and 4 with no value); index 31% high and 76% (10 cases, and 7 with no value); dielectric constant κ 4% low and 23% (13 cases, and 1 with no value). Over amorphous materials of all sorts, they were 1% high and 2% for 50 bond lengths, and 1% high and 13% for 53 coordination numbers. The index did no better than predicting no change. No formation energy or thermal conductivity was compared.", "properties": {"Young's modulus": {"bar": "missed, with an error in a change of 31%, against a bar of 22% and 143% for predicting no change", "least_change_taken_as_resolved": "37%"}, "dielectric constant κ": {"bar": "missed, with an error in a change of 23%, against a bar of 15% and 40% for predicting no change", "least_change_taken_as_resolved": "27%"}, "mean bond length": {"bar": "missed, with an error in a change of 2.7% among films, against a bar of 2% and 22% for predicting no change", "least_change_taken_as_resolved": "4%"}, "mean coordination number": {"bar": "missed, with an error in a change of 13% (15% among films), against a bar of 10% and 69% for predicting no change", "least_change_taken_as_resolved": "17%"}}, "failed": {"refractive index": "an error in a change of 76%, against a bar of 3.5% and 18% for predicting no change"}}, "atoms_in_the_cell": {"C": 83, "Si": 17}, "density_g_per_cm3": 2.499, "youngs_modulus_gpa": 251.676, "mean_coordination": 3.32, "mean_bond_length_angstrom": 1.62, "formation_energy_ev_per_atom": 0.588, "pressure_gpa": 0.305, "bulk_modulus_gpa": 176.069, "shear_modulus_gpa": 99.732, "hse06_gap_between_levels_at_gamma_ev": 0.506, "failures": ["It gave no response to a field. Its gap in r²SCAN is under 0.25 eV, which is too narrow for a finite field."], "structure_from_the_learned_potential": {"cubic_cell_side_angstrom": 9.932, "positions_angstrom": {"C": [[0.205, 0.035, 9.108], [6.575, 6.065, 4.484], [0.773, 2.012, 2.596], [8.014, 8.544, 0.283], [4.608, 8.978, 0.014], [2.688, 7.603, 1.98], [8.593, 7.52, 1.125], [8.758, 6.183, 0.596], [5.754, 5.576, 7.855], [3.859, 0.448, 6.615], [9.894, 0.855, 2.164], [2.08, 8.819, 1.675], [8.642, 3.33, 8.811], [0.896, 4.468, 3.048], [2.22, 4.302, 7.818], [5.464, 3.129, 4.641], [7.917, 0.002, 6.399], [6.222, 6.17, 3.045], [2.525, 0.2, 8.656], [7.155, 0.52, 3.855], [6.145, 8.575, 4.829], [9.058, 2.894, 0.17], [5.989, 3.309, 7.13], [2.514, 8.459, 6.849], [5.511, 5.331, 0.7], [0.171, 9.711, 7.682], [0.054, 5.598, 2.619], [2.971, 2.467, 9.526], [2.155, 7.138, 7.135], [8.94, 7.852, 2.481], [1.63, 6.163, 6.13], [7.076, 9.673, 5.051], [5.875, 2.915, 0.453], [4.912, 1.318, 6.283], [5.26, 7.925, 0.791], [9.69, 6.855, 3.213], [4.982, 8.805, 3.823], [8.378, 7.068, 8.315], [8.727, 6.889, 6.92], [4.877, 1.128, 1.583], [0.087, 2.741, 7.042], [6.387, 7.229, 5.26], [0.413, 3.365, 2.311], [1.19, 2.15, 7.751], [4.723, 2.659, 1.432], [2.463, 6.581, 8.413], [5.752, 5.176, 2.188], [6.528, 1.034, 8.224], [5.558, 6.686, 0.126], [2.798, 0.525, 5.719], [7.841, 1.282, 7.376], [4.407, 8.725, 8.562], [4.205, 0.395, 0.476], [1.896, 1.552, 3.253], [9.316, 5.195, 1.419], [5.971, 4.26, 8.239], [1.348, 4.794, 6.74], [2.866, 5.253, 8.596], [8.689, 2.335, 7.623], [2.273, 7.249, 9.614], [5.301, 7.859, 7.868], [9.205, 9.292, 6.657], [5.755, 1.904, 7.264], [8.558, 5.91, 9.131], [3.417, 9.388, 7.695], [9.274, 7.899, 6.17], [1.201, 0.733, 8.128], [3.265, 1.063, 9.552], [6.116, 3.797, 5.705], [6.943, 4.931, 5.421], [1.661, 8.655, 4.466], [5.907, 4.119, 9.718], [3.525, 3.232, 0.612], [9.478, 3.769, 1.224], [2.167, 2.961, 8.324], [2.722, 6.67, 0.9], [7.704, 9.896, 0.843], [7.92, 8.278, 8.864], [5.668, 6.687, 8.684], [2.179, 9.214, 5.686], [0.183, 4.048, 6.488], [4.762, 1.896, 4.892], [8.502, 4.68, 8.414]], "Si": [[9.245, 1.032, 0.456], [0.512, 7.275, 4.888], [8.481, 5.068, 6.544], [4.895, 3.768, 2.974], [6.747, 9.149, 7.752], [5.875, 7.894, 2.481], [1.388, 9.782, 2.978], [2.86, 2.019, 4.648], [2.599, 4.208, 3.881], [6.38, 1.175, 0.198], [3.492, 5.055, 0.398], [5.202, 6.589, 6.462], [1.633, 8.94, 9.865], [8.35, 9.811, 2.638], [5.359, 0.638, 3.364], [3.3, 7.786, 3.752], [3.311, 5.96, 5.166]]}}, "structure_relaxed_by_dft": {"cubic_cell_side_angstrom": 9.932, "positions_angstrom": {"C": [[0.146, 0.128, 9.086], [6.578, 6.084, 4.489], [0.789, 2.002, 2.602], [8.024, 8.535, 0.263], [4.629, 8.994, 0.006], [2.67, 7.595, 1.973], [8.63, 7.525, 1.101], [8.785, 6.178, 0.573], [5.738, 5.562, 7.883], [3.824, 0.477, 6.624], [9.871, 0.847, 2.211], [2.074, 8.815, 1.668], [8.668, 3.312, 8.806], [0.941, 4.477, 3.023], [2.222, 4.292, 7.791], [5.444, 3.149, 4.659], [7.9, 9.909, 6.438], [6.242, 6.209, 3.045], [2.512, 0.192, 8.691], [7.123, 0.482, 3.874], [6.104, 8.587, 4.92], [9.082, 2.891, 0.17], [5.968, 3.323, 7.134], [2.494, 8.476, 6.853], [5.532, 5.347, 0.717], [0.146, 9.743, 7.708], [0.088, 5.598, 2.6], [2.988, 2.48, 9.514], [2.141, 7.145, 7.133], [8.97, 7.85, 2.464], [1.628, 6.15, 6.12], [7.045, 9.644, 5.108], [5.891, 2.917, 0.473], [4.874, 1.355, 6.279], [5.284, 7.938, 0.788], [9.723, 6.857, 3.193], [4.984, 8.782, 3.858], [8.346, 7.052, 8.294], [8.747, 6.896, 6.894], [4.879, 1.126, 1.604], [0.094, 2.704, 7.011], [6.372, 7.213, 5.307], [0.458, 3.361, 2.286], [1.201, 2.137, 7.73], [4.735, 2.665, 1.445], [2.447, 6.578, 8.402], [5.754, 5.208, 2.212], [6.498, 1.042, 8.198], [5.572, 6.692, 0.145], [2.759, 0.569, 5.733], [7.827, 1.267, 7.367], [4.406, 8.742, 8.563], [4.2, 0.413, 0.491], [1.923, 1.515, 3.225], [9.346, 5.194, 1.401], [6.047, 4.271, 8.285], [1.34, 4.777, 6.723], [2.859, 5.252, 8.57], [8.705, 2.286, 7.62], [2.25, 7.232, 9.618], [5.234, 7.822, 7.869], [9.207, 9.279, 6.665], [5.7, 1.933, 7.27], [8.566, 5.905, 9.11], [3.406, 9.409, 7.703], [9.323, 7.901, 6.16], [1.227, 0.733, 8.138], [3.279, 1.081, 9.573], [6.106, 3.815, 5.715], [6.971, 4.931, 5.414], [1.679, 8.65, 4.454], [5.966, 4.134, 9.752], [3.529, 3.252, 0.61], [9.513, 3.769, 1.211], [2.183, 2.956, 8.305], [2.703, 6.648, 0.89], [7.7, 9.896, 0.828], [7.884, 8.266, 8.85], [5.623, 6.671, 8.693], [2.177, 9.224, 5.684], [0.18, 4.021, 6.463], [4.748, 1.928, 4.911], [8.52, 4.656, 8.395]], "Si": [[9.231, 1.033, 0.499], [0.534, 7.251, 4.874], [8.507, 5.073, 6.517], [4.892, 3.773, 2.977], [6.701, 9.139, 7.758], [5.968, 7.981, 2.466], [1.365, 9.766, 2.973], [2.857, 2.038, 4.616], [2.624, 4.225, 3.877], [6.375, 1.175, 0.19], [3.486, 5.051, 0.368], [5.17, 6.539, 6.478], [1.622, 8.927, 9.844], [8.291, 9.763, 2.629], [5.34, 0.616, 3.357], [3.307, 7.784, 3.758], [3.309, 5.96, 5.182]]}}, "run_times": ["melt and quenches on learned NEPs in LAMMPS, and an anneal on PET-MAD-S 1.6, 6 runs (100 atoms): 4,167 to 4,296 s each on 4 vCPUs (Intel Xeon).", "r²SCAN+rVV10 relaxation in VASP, 5 runs (100 atoms): 409 to 537 s each on 16 vCPUs (AMD EPYC, Intel Xeon).", "r²SCAN response to a field in VASP, with no result, 3 runs: 41 to 55 s each on 16 vCPUs (AMD EPYC, Intel Xeon).", "r²SCAN+rVV10 elastic constants in VASP, 5 runs (100 atoms): 377 to 1,365 s each on 16 vCPUs (AMD EPYC, Intel Xeon).", "HSE06 levels in VASP, 4 runs (100 atoms): 72 to 221 s each on 16 vCPUs (AMD EPYC).", "r²SCAN optical spectrum in VASP, 4 runs (100 atoms): 376 to 608 s each on 16 vCPUs (AMD EPYC).", "r²SCAN response to a field in VASP (100 atoms): 1,089 s on 16 vCPUs (Intel Xeon).", "r²SCAN+rVV10 force constants in VASP (100 atoms): 514 s on 16 vCPUs (Intel Xeon)."]}